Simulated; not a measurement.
{"formula": "Rb2PaU3O12", "space_group": "R-3m", "property": "relaxed structure and formation energy", "method": {"name": "r²SCAN", "program": "dft", "known_error": "On compounds of Pa to Cm in our tests, with or without rVV10, it missed over 50 measured formation enthalpies by 0.07 to 0.08 eV per atom and 147 volumes by 2.2% on average. Its competing phases and elements may have used any of our builds. Put on one zero, their energies agreed within 0.13 meV per atom in nine of ten, but about one magnetic run in fifty ended in another state."}, "notes": ["A learned potential took the relaxation's first steps, and DFT finished it. No distortion of lower symmetry was looked for, except any that an order of spins or orbitals brings, so the crystal may be unstable against one.", "The values with spin–orbit coupling rest on a further run, with no atom moved and the spins started along c. All the others leave it out. With Pa to Cm we haven't tested the coupling's effect on the formation energy against measurement, and it can differ much between functionals and between programs.", "The hull is built from a list of measured and predicted phases of these elements, in the same method. Most of those were relaxed by a learned potential and then loosely by DFT, which in a few left the potential's cell as it was.", "In our tests the cohesive energies of Th to Cm missed by up to 1 eV per atom.", "The states at the Fermi level are averaged over about 0.1 eV.", "A label such as O1 counts that element's sites, in the structure's order.", "The formation energy is relative to bcc Rb, tetragonal Pa, α-U and O₂ molecules.", "Our list of phases has no other structure of this formula, so none was compared.", "Few compounds of Pa have been made, so a missing competing phase is likelier than usual.", "Protactinium and uranium have no stable isotopes, so this crystal is radioactive.", "r²SCAN can give a metal moments that are too large, or that the real one lacks, and can choose the wrong order."], "caution": "Some of these results are doubtful; see the notes after them.", "structure": {"cell": {"a": 7.925, "c": 19.374}, "sites": [["Rb", "6c", 0, 0, 0.3728], ["Pa", "3a", 0, 0, 0], ["U", "9d", 0.5, 0, 0.5], ["O", "18h", 0.127, 0.873, 0.1869], ["O", "18h", 0.1311, 0.8689, 0.9374]], "relaxed_in": "r²SCAN", "before_relaxation": {"source": "a calculated one from the Alexandria database", "space_group": "R-3m", "cell": {"a": 7.973, "c": 19.499}, "sites": [["Rb", "6c", 0, 0, 0.373], ["Pa", "3a", 0, 0, 0], ["U", "9d", 0.5, 0, 0.5], ["O", "18h", 0.1268, 0.8732, 0.1868], ["O", "18h", 0.1308, 0.8692, 0.9373]]}}, "values": {"formation_energy_eV_per_atom": -3.251, "energy_above_hull_meV_per_atom": 55, "cohesive_energy_eV_per_atom": 6.49, "band_gap_eV": 0.0, "states_at_fermi_level_per_eV_per_atom": 0.59, "unenhanced_sommerfeld_coefficient_mJ_per_K2_per_mol_of_atoms": 1.38, "density_g_per_cm3": 6.18, "volume_Å3_per_atom": 19.51, "magnetic_order": "ferromagnetic", "kind_of_order_is_decided_in_this_method": false, "net_moment_μB_per_formula_unit": 1.0, "formation_energy_with_spin_orbit_eV_per_atom": -3.3, "band_gap_with_spin_orbit_eV": 0.0, "states_at_fermi_level_with_spin_orbit_per_eV_per_atom": 0.49, "dimensions_of_bonding": 3, "is_polar": false, "nearest_neighbours_Å": {"U–O": 2.07, "Pa–O": 2.17, "Rb–O": 3.41}, "neighbours": {"Rb": "18 O (6 at 3.41 to 3.51 and 12 at 4.00 to 4.02 Å)", "Pa": "6 O at 2.17 Å [PaO₆ octahedron]", "U": "6 O (2 at 2.07 and 4 at 2.11 Å) [UO₆ octahedron]", "O1": "2 U at 2.11 Å (140° apart) and 3 Rb (1 at 3.51, 1 at 4.00 and 1 at 4.02 Å)", "O2": "1 U at 2.07 Å, 1 Pa at 2.17 Å and 3 Rb (1 at 3.41 and 2 at 4.02 Å)"}, "shortest_distances_of_other_pairs_Å": {"Pa–U": 3.96, "U–U": 3.96}, "lowest_mixture_of_other_formulas": [{"formula": "Rb2U2O7", "space_group": "Imma", "share_of_atoms": 0.611, "formation_energy_eV_per_atom": -3.064, "structure_is_by_analogy": true}, {"formula": "Pa2O5", "space_group": "R-3m", "share_of_atoms": 0.194, "formation_energy_eV_per_atom": -3.848, "structure_is_from": "our own calculations"}, {"formula": "U2O5", "space_group": "C2/c", "share_of_atoms": 0.194, "formation_energy_eV_per_atom": -3.525, "structure_is_by_analogy": true}], "energy_above_that_mixture_meV_per_atom": 55}, "notes_on_the_results": {"notes": ["Through its 6 O, Pa shares corners with 6 U. Through its 6 O, U shares corners with 2 Pa and 4 U (U–O–U 140°). That count leaves out Rb.", "The Rb₂U₂O₇ in the mixture lies 12 meV per atom below a measured form, which is in space group P2_1/c (COD 1529012).", "The magnetic order is undecided, since the lowest states are too close to rank with confidence.", "Any gap is under 0.05 eV. Its Fermi level lies less than 0.1 eV above a gap of about 1.9 eV, with 1 electron between them for every 18 atoms, and about 0.1 eV below a gap of about 0.7 eV, with 2 holes between them for every 18 atoms. r²SCAN puts the filled 5f levels of protactinium and uranium too high and the empty ones too low, which can close a gap, and then makes its magnetic order unreliable. Such salts are usually insulators, so the real crystal may well have a gap.", "With spin–orbit coupling any gap is at most 0.03 eV."]}, "run_times": {"relaxation_and_ground_state": ["The learned potential PET-OMat, first guess at the structure, which DFT may not use (18 atoms): 10 s on 4 vCPUs (AMD EPYC).", "r²SCAN single point, 3 runs (18 atoms): from 18 s (4×4×4 k-mesh, light settings) to 40 s (4×4×4 k-mesh, spin-polarised, light settings) on 4 vCPUs (Intel Xeon), summing to 87 s.", "r²SCAN single point, 8 runs (spin-polarised): from 15 s (18 atoms, 7×7×7 k-mesh) to 94 s (36 atoms, 32 k-points, light settings) on 16 vCPUs, summing to 5.7 min.", "r²SCAN relaxation (18 atoms, 5×5×5 k-mesh, spin-polarised, 5 steps): 2.0 min on 16 vCPUs (Intel Xeon).", "r²SCAN single point with band energies, 2 runs (18 atoms, 400 k-points, spin-polarised): 37 s (bands at 23 k-points) and 57 s (bands at 92 k-points) on 16 vCPUs (Intel Xeon).", "r²SCAN single point with density of states (18 atoms, 4×4×4 k-mesh, 8×8×8 k-mesh for the density of states, spin-polarised): 47 s on 16 vCPUs (Intel Xeon).", "r²SCAN+SOC single point with density of states (18 atoms, 4×4×4 k-mesh, 8×8×8 k-mesh for the density of states): 2.9 min on 16 vCPUs (AMD EPYC).", "r²SCAN+SOC single point with band energies (18 atoms, 4×4×4 k-mesh, bands at 12 k-points): 37 s on 16 vCPUs (Intel Xeon).", "Together these used 3.7 vCPU-hours."]}}